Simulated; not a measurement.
{"material": "amorphous SiO₂/largely crystalline HfO₂ with an oxide layer of 75% Ag and 25% Mo", "family": "dipole layers between amorphous silica and largely crystalline hafnia", "design": {"dopant": "Mo", "codopant": "Ag", "share": 75}, "added_cations_1e14_per_cm2": {"Ag": 5.44, "Mo": 1.81}, "method": "Learned potentials made this structure. NEP89 quenched the two films, and PET-MAD relaxed them, and then, with every mass set to 25 u, melted the middle of the stack at 5000 K, held it at 3200 K for 4.5 ps, cooled it to 1400 K in 9 ps and then to 100 K, and relaxed it. r²SCAN at 500 eV (PAW, Γ point, dipole correction) then relaxed it for up to 12 steps, towards 0.12 eV/Å. Atoms tagged 0 stayed where the potentials put them, and those tagged 2 moved as one body. The undoped stacks' and crystalline oxides' values were calculated beforehand in the DFT code, with the same PAW files. A threshold shift is the vacuum step of a blank, which is the same stack with a layer of HfO₂, less this stack's.", "check_against_measurements": "This method missed its check: for six elements, differences between mean shifts were 0.32 V off, where 0.25 was allowed and predicting no change gives 0.44. That supports a large change's direction, and not its size. The other quantities are unchecked. No measured shift was compared for Ag. No measured shift was compared for Mo.", "limits": "There is no silicon channel, gate metal or fixed charge, and the layer was put at the interface by hand. The potentials have no explicit long-range electrostatics. PET-MAD's energies favour large dipoles more than r²SCAN's do, so it probably exaggerates differences between layers. The slab's free faces can set its gap. The melt's height is fixed by an assumed volume for each oxide, which the added thickness mostly repeats.", "note": "This is one small glass. Its step scatters from glass to glass by 0.6 to 1.2 V, depending on the layer, so only the mean of many is a prediction. A state's shares are as the DFT code divides it among the atoms, and another division would give other shares.", "zero_of_the_shifts": "The blank only adds HfO₂ to HfO₂, which should shift nothing, yet its vacuum step lies 0.26 ± 0.05 V from that of the stack with no layer, for an unknown cause. So the zero of these shifts is unsure by about that much, and those from the blank were mostly more negative than the measured ones.", "threshold_shift_of_all_cells_V": {"mean": -0.892, "standard_error": 0.084, "cells": 124, "mean_from_the_stack_with_no_layer": -0.617}, "r2SCAN": {"vacuum_step_hafnia_less_silica_eV": -0.131, "slab_gap_eV": 1.632, "highest_filled_state_shares": {"Si": 0.0, "O": 0.42, "Hf": 0.02, "Mo": 0.0, "Ag": 0.56}, "lowest_empty_state_shares": {"Si": 0.01, "O": 0.4, "Hf": 0.01, "Mo": 0.57, "Ag": 0.01}, "threshold_shift_V": -1.378, "largest_force_left_eV_per_angstrom": 0.097, "dopants": {"Ag": {"effective_coordination_number": 3.1, "oxygen_bond_angstrom": 2.335, "share_of_its_oxygens_on_Si": 0.67, "share_of_its_oxygens_on_Hf": 0.33}, "Mo": {"effective_coordination_number": 3.81, "oxygen_bond_angstrom": 1.786, "share_of_its_oxygens_on_Si": 0.33, "share_of_its_oxygens_on_Hf": 0.33}}, "Si_O_Si_bridges": 45, "oxygens_on_one_Si": 6, "O_O_bonds": 0}, "structure_from_the_learned_potentials": {"cell_angstrom": [10.5, 10.5, 29.0], "elements": "Si O O O O O O Si O Si O O Si O Si Si O O O O O O O Si O Si Si Si O Si O O Si O Si O O O Si Si O O O O O O Si Si O O O O O O Si Si O O O O O Si Si O O O O Si O Si O Si O Hf Hf O Hf Hf Hf O O Hf Hf O O Hf Hf O Hf O O O O O O O Hf O Hf Hf O O O Hf O O O O O O Hf O O Hf O O O Hf O O O Hf O O O Hf O Hf O O O O O O O Hf Hf O Hf Hf O O O O O Mo O Ag Mo O Ag O O O Ag Ag O Ag O O Ag", "tags": "00010101010100010110011010101001110000010110100111100011001011001011111012222121222122121121212221111221221122111111122222211221112121211221211111111111111111111", "positions_angstrom": [[4.192, 7.309, 6.19], [10.113, 2.678, 6.866], [5.676, 0.878, 5.068], [6.117, 3.045, 11.203], [7.445, 2.252, 6.573], [6.838, 7.288, 11.866], [2.158, 2.069, 6.344], [5.303, 7.324, 11.352], [2.629, 6.923, 5.962], [3.04, 5.834, 11.996], [1.363, 6.406, 8.29], [2.649, 5.988, 10.433], [7.486, 5.762, 8.524], [6.693, 7.176, 8.411], [5.198, 10.013, 5.887], [7.827, 0.434, 9.56], [8.448, 8.192, 6.323], [7.766, 5.432, 10.123], [7.593, 8.394, 16.435], [10.499, 6.681, 5.923], [5.989, 3.708, 5.2], [4.044, 2.723, 9.898], [1.986, 8.554, 9.76], [3.377, 1.341, 7.14], [1.753, 1.86, 10.876], [1.363, 6.176, 6.662], [8.379, 0.547, 12.678], [5.959, 2.256, 5.95], [6.752, 4.925, 12.669], [1.162, 3.162, 7.026], [6.44, 9.789, 6.908], [9.154, 6.015, 12.441], [1.579, 7.019, 9.746], [9.283, 1.852, 12.97], [8.837, 1.728, 7.17], [5.156, 6.067, 5.83], [8.263, 9.516, 8.726], [6.666, 4.734, 7.57], [5.213, 7.354, 9.028], [0.165, 6.611, 12.203], [4.788, 8.552, 5.284], [4.674, 0.958, 11.818], [5.148, 6.159, 10.149], [4.737, 2.256, 7.05], [6.252, 0.904, 9.645], [1.644, 3.34, 8.581], [6.424, 5.077, 5.976], [5.318, 1.16, 13.366], [6.873, 0.696, 13.184], [4.034, 4.574, 12.304], [1.556, 5.842, 12.691], [8.926, 6.031, 7.841], [8.643, 1.626, 8.778], [3.774, 10.405, 6.556], [5.259, 1.857, 10.544], [7.701, 5.87, 11.718], [4.245, 7.67, 7.787], [7.83, 5.786, 5.475], [5.138, 8.528, 10.219], [1.404, 4.589, 6.339], [0.323, 8.022, 12.976], [0.187, 9.558, 13.465], [8.938, 6.659, 6.33], [8.978, 0.225, 6.558], [9.043, 9.802, 13.46], [2.813, 1.052, 8.637], [0.19, 6.836, 10.601], [2.496, 2.347, 9.557], [0.081, 3.704, 11.596], [5.522, 3.893, 12.474], [5.313, 2.775, 13.642], [8.029, 9.513, 7.116], [5.927, 9.672, 18.316], [9.526, 1.542, 23.506], [4.278, 9.376, 22.405], [0.779, 7.937, 23.929], [6.027, 1.54, 23.506], [0.632, 3.103, 18.597], [9.526, 6.792, 23.504], [4.218, 9.644, 20.285], [2.528, 8.259, 22.112], [7.776, 9.378, 22.408], [2.527, 6.788, 23.502], [4.363, 1.629, 20.006], [0.774, 5.496, 23.871], [0.777, 4.125, 22.403], [9.505, 5.83, 19.775], [7.772, 5.498, 23.878], [2.538, 0.635, 19.79], [0.82, 9.64, 20.263], [7.778, 2.691, 23.932], [2.543, 2.219, 18.414], [6.027, 3.011, 22.116], [2.536, 9.849, 18.185], [7.778, 7.94, 23.932], [4.276, 7.937, 23.93], [7.776, 4.128, 22.406], [2.376, 5.382, 15.2], [7.71, 8.358, 18.374], [6.088, 0.5, 19.794], [7.777, 9.642, 20.199], [2.527, 3.008, 22.111], [4.275, 2.688, 23.93], [4.268, 8.392, 18.713], [7.772, 0.249, 23.88], [9.515, 0.289, 21.921], [2.524, 7.329, 18.295], [0.775, 6.943, 20.121], [0.779, 2.687, 23.93], [2.522, 0.284, 21.92], [2.5, 5.85, 19.809], [4.23, 6.931, 20.153], [4.168, 4.385, 20.078], [4.49, 3.038, 18.519], [0.706, 1.638, 20.013], [9.456, 4.401, 18.341], [9.45, 1.899, 18.152], [0.778, 9.375, 22.404], [9.526, 8.263, 22.117], [6.022, 0.288, 21.92], [0.774, 0.246, 23.873], [4.277, 4.126, 22.403], [2.524, 5.534, 21.919], [7.805, 1.692, 20.109], [6.123, 4.392, 18.318], [6.027, 6.789, 23.505], [6.021, 5.537, 21.918], [6.004, 5.808, 19.769], [9.6, 9.692, 18.286], [0.826, 4.387, 20.216], [4.277, 0.246, 23.876], [5.86, 7.189, 18.268], [6.028, 8.262, 22.117], [7.755, 6.878, 19.901], [9.515, 5.538, 21.919], [7.79, 3.145, 18.704], [9.485, 0.496, 19.798], [9.527, 3.013, 22.117], [2.527, 1.539, 23.503], [0.761, 8.394, 18.678], [4.277, 5.495, 23.875], [9.635, 7.21, 18.228], [7.77, 4.39, 20.3], [2.166, 4.758, 18.01], [4.631, 0.248, 14.472], [2.381, 4.105, 16.291], [0.895, 3.082, 16.382], [9.587, 8.557, 15.801], [0.57, 2.272, 12.359], [3.994, 3.347, 16.433], [10.411, 0.797, 16.291], [4.047, 7.135, 12.364], [6.15, 1.901, 18.206], [1.525, 2.736, 13.69], [3.01, 9.906, 11.185], [0.138, 9.721, 10.151], [8.418, 0.223, 11.051], [6.13, 9.545, 15.482], [0.779, 9.707, 14.971], [0.799, 0.128, 12.419], [3.069, 10.414, 16.029]]}, "structure_after_r2SCAN": {"cell_angstrom": [10.5, 10.5, 29.0], "elements": "Si O O O O O O Si O Si O O Si O Si Si O O O O O O O Si O Si Si Si O Si O O Si O Si O O O Si Si O O O O O O Si Si O O O O O O Si Si O O O O O Si Si O O O O Si O Si O Si O Hf Hf O Hf Hf Hf O O Hf Hf O O Hf Hf O Hf O O O O O O O Hf O Hf Hf O O O Hf O O O O O O Hf O O Hf O O O Hf O O O Hf O O O Hf O Hf O O O O O O O Hf Hf O Hf Hf O O O O O Mo O Ag Mo O Ag O O O Ag Ag O Ag O O Ag", "tags": "00010101010100010110011010101001110000010110100111100011001011001011111012222121222122121121212221111221221122111111122222211221112121211221211111111111111111111", "positions_angstrom": [[4.192, 7.309, 6.19], [10.113, 2.678, 6.866], [5.676, 0.878, 5.068], [6.131, 2.997, 11.161], [7.445, 2.252, 6.573], [6.837, 7.234, 11.866], [2.158, 2.069, 6.344], [5.306, 7.279, 11.349], [2.629, 6.923, 5.962], [3.064, 5.768, 11.962], [1.363, 6.406, 8.29], [2.68, 5.959, 10.401], [7.486, 5.762, 8.524], [6.693, 7.176, 8.411], [5.198, 10.013, 5.887], [7.791, 0.442, 9.525], [8.448, 8.192, 6.323], [7.772, 5.41, 10.116], [6.899, 7.92, 16.129], [10.499, 6.681, 5.923], [5.989, 3.708, 5.2], [4.01, 2.728, 9.901], [1.926, 8.522, 9.836], [3.377, 1.341, 7.14], [1.708, 1.855, 10.91], [1.363, 6.176, 6.662], [8.282, 0.421, 12.654], [5.959, 2.256, 5.95], [6.764, 4.856, 12.652], [1.162, 3.162, 7.026], [6.44, 9.789, 6.908], [9.155, 5.953, 12.445], [1.572, 6.972, 9.759], [9.256, 1.658, 13.06], [8.837, 1.728, 7.17], [5.156, 6.067, 5.83], [8.263, 9.516, 8.726], [6.666, 4.734, 7.57], [5.213, 7.354, 9.028], [0.181, 6.49, 12.179], [4.788, 8.552, 5.284], [4.665, 0.918, 11.731], [5.153, 6.137, 10.123], [4.737, 2.256, 7.05], [6.215, 0.901, 9.553], [1.644, 3.34, 8.581], [6.424, 5.077, 5.976], [5.231, 1.082, 13.31], [6.792, 0.574, 13.191], [4.056, 4.511, 12.265], [1.575, 5.709, 12.631], [8.926, 6.031, 7.841], [8.643, 1.626, 8.778], [3.774, 10.405, 6.556], [5.242, 1.842, 10.488], [7.702, 5.821, 11.719], [4.245, 7.67, 7.787], [7.83, 5.786, 5.475], [5.135, 8.504, 10.237], [1.404, 4.589, 6.339], [0.398, 7.922, 12.886], [0.082, 9.402, 13.438], [8.938, 6.659, 6.33], [8.978, 0.225, 6.558], [8.941, 9.567, 13.232], [2.813, 1.052, 8.637], [0.184, 6.692, 10.575], [2.465, 2.33, 9.578], [-0.05, 3.558, 11.716], [5.539, 3.824, 12.45], [5.323, 2.694, 13.597], [8.029, 9.513, 7.116], [5.095, 9.205, 17.998], [8.698, 1.072, 23.203], [3.45, 8.905, 22.102], [-0.049, 7.466, 23.626], [5.199, 1.07, 23.204], [-0.178, 2.647, 18.303], [8.698, 6.321, 23.202], [3.415, 9.176, 19.986], [1.7, 7.789, 21.81], [6.948, 8.908, 22.105], [1.699, 6.318, 23.199], [3.517, 1.173, 19.687], [-0.054, 5.026, 23.569], [-0.051, 3.655, 22.1], [8.688, 5.36, 19.483], [6.944, 5.028, 23.575], [1.714, 0.148, 19.481], [-0.001, 9.171, 19.958], [6.95, 2.22, 23.629], [1.703, 1.658, 18.038], [5.199, 2.541, 21.814], [1.772, 9.339, 17.91], [6.95, 7.47, 23.63], [3.448, 7.467, 23.628], [6.947, 3.658, 22.103], [1.486, 5.148, 15.151], [6.891, 7.864, 18.093], [5.243, 0.04, 19.48], [6.958, 9.167, 19.868], [1.699, 2.538, 21.808], [3.447, 2.217, 23.628], [3.441, 7.91, 18.421], [6.944, -0.221, 23.578], [8.687, -0.181, 21.618], [1.703, 6.816, 17.995], [-0.038, 6.47, 19.829], [-0.049, 2.217, 23.627], [1.694, -0.186, 21.617], [1.683, 5.362, 19.508], [3.414, 6.456, 19.85], [3.351, 3.91, 19.798], [3.626, 2.587, 18.202], [-0.116, 1.175, 19.705], [8.628, 3.935, 18.066], [8.614, 1.445, 17.866], [-0.051, 8.905, 22.101], [8.698, 7.793, 21.814], [5.194, -0.182, 21.618], [-0.054, -0.224, 23.57], [3.449, 3.656, 22.101], [1.695, 5.064, 21.616], [6.966, 1.218, 19.796], [5.28, 3.931, 18.016], [5.199, 6.318, 23.202], [5.193, 5.067, 21.616], [5.178, 5.331, 19.469], [8.826, 9.239, 17.969], [0.006, 3.923, 19.916], [3.449, -0.224, 23.573], [5.062, 6.723, 17.966], [5.2, 7.791, 21.814], [6.932, 6.403, 19.612], [8.686, 5.068, 21.617], [6.946, 2.68, 18.402], [8.663, 0.028, 19.49], [8.698, 2.542, 21.814], [1.699, 1.069, 23.201], [-0.042, 7.908, 18.389], [3.448, 5.025, 23.572], [8.811, 6.749, 17.957], [6.928, 3.917, 19.999], [1.443, 4.186, 17.75], [4.356, 0.214, 14.296], [1.546, 3.661, 15.943], [-0.019, 2.757, 16.114], [8.884, 8.31, 15.495], [0.515, 2.143, 12.445], [3.183, 2.932, 16.11], [9.677, 0.448, 16.115], [4.053, 7.069, 12.358], [5.292, 1.442, 17.898], [1.42, 2.633, 13.833], [2.973, 9.868, 11.255], [0.06, 9.634, 10.203], [8.355, 0.254, 11.016], [5.553, 9.257, 15.295], [0.413, 9.479, 15.002], [0.774, 0.038, 12.488], [2.618, 10.251, 15.821]]}, "run_times": ["melt and quench of 2 cells with the learned potential PET-MAD, 64 runs (161 atoms): 1,907 to 6,423 s each on 4 vCPUs (AMD EPYC, Intel Xeon).", "r²SCAN relaxation, 124 runs (161 atoms): 119 to 1,151 s each on 16 vCPUs (AMD EPYC, Intel Xeon).", "HSE06 single point, 4 runs (161 atoms): 482 to 932 s each on 16 vCPUs (AMD EPYC, Intel Xeon)."]}